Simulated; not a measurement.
{"formula": "RbCaUBr6", "space_group": "P-31c", "property": "refractive index and optical absorption", "method": {"name": "r²SCAN+U by independent particles, moved to HSE06's gap, without excitons, local fields, phonons or spin–orbit coupling", "program": "dft", "known_error": "We have no test on magnets, and in our tests on 54 other crystals with direct gaps over 1.2 eV, it missed the refractive index measured below the gap by 3% on average."}, "notes": ["In a magnet one shift for all transitions is crude, and those within an ion's own shell, which colour many such crystals, are missing. With uranium, spin–orbit coupling could lower the edge by anything from almost nothing to about 1.2 eV, and no value from this spectrum is corrected for that. If p, d or f levels of uranium form a band edge, spin–orbit coupling mixes them, which can brighten a weak or forbidden transition, though not one that parity forbids. r²SCAN+U misplaces the f levels of uranium, so the transitions from or to them are unreliable.", "Spin–orbit coupling, which is left out, splits a partly filled f shell, and may change the gap and this spectrum markedly.", "The onsets share the error of HSE06's gap. We have no test on such magnets, and in our tests on four magnetic dioxides of actinides HSE06 missed the measured gap by 0.3 eV on average.", "The remaining notes are on the crystal's structure and ground state.", "The ground state's moments on uranium are the spins alone, without the orbital moments that spin–orbit coupling brings. The real moments on uranium, and their order, may be quite different, or they may vanish.", "In our tests on UO₂, CeO₂ and CeF₃, the gap in r²SCAN+U was about 1 to 3 eV too narrow (against the measured gaps in Chen and Kaltsoyannis, J. Phys. Chem. C 126, 11426, 2022; Lukens et al., Chemical Science, 2023; and Itoh et al., Journal of Luminescence, 2009).", "With spin–orbit coupling a gap in r²SCAN+U is usually too narrow, so it needn't be nearer the real one than the gap without.", "r²SCAN+U can choose the wrong magnetic order, or give one to a crystal that really has none."], "caution": "The crystal's structure or ground state is in some doubt; see the notes after the results.", "values": {"refractive_index_at_long_wavelengths": 1.7, "electronic_permittivity": 2.9, "refractive_index_at_589_nm": 1.74, "refractive_index_at_589_nm_by_polarisation": {"across c": 1.75, "along c": 1.73}, "birefringence_at_long_wavelengths": 0.019, "birefringence_at_589_nm": 0.022, "abbe_number": 22, "onset_of_direct_absorption_at_1_per_μm_eV": 3.31, "onset_above_band_gap_eV": 0.01, "onset_of_direct_absorption_at_10_per_μm_eV": 3.61, "direct_absorption_at_589_nm_per_μm": 0, "efficiency_of_an_ideal_solar_cell_0.5_μm_thick_by_direct_absorption_percent": 1.9}, "structure": {"cell": {"a": 7.588, "c": 14.674}, "sites": [["Rb", "2b", 0, 0, 0], ["Ca", "2c", "1/3", "2/3", 0.25], ["U", "2d", "2/3", "1/3", 0.25], ["Br", "12i", 0.0029, 0.3732, 0.1368]], "relaxed_in": "r²SCAN+U (U = 1 eV on uranium)", "starting_structure": "a calculated one from the Alexandria database"}, "ground_state": {"method": "r²SCAN+U", "program": "dft", "energy_above_hull_meV_per_atom": 16, "magnetic_order": "ferromagnetic", "kind_of_order_is_decided_in_this_method": false}, "notes_on_the_results": {"notes": ["Every transition is moved up by 0.76 eV, which makes the least direct gap 3.31 eV, as in HSE06. That is also its band gap, to within 0.02 eV.", "The transition across r²SCAN+U's least direct gap, at M, is weak: its Kane energy 2|p|²/m is 0.08 eV, as a mean over polarisations (0.09 across c and 0.07 along c). Several states lie at each end, and the Kane energy is summed over those at one end. The first transition at that point whose mean Kane energy is 1 eV or more lies 2.90 eV higher.", "Up to 10 eV, the mean ε₂, smoothed by 0.1 eV, has peaks of 1.1 at 3.7 eV, 3.6 at 7.0 eV, 3.6 at 7.7 eV and 4.3 at 8.6 eV.", "The remaining notes are on the crystal's structure and ground state.", "The magnetic order is undecided, since the lowest states are too close to rank with confidence. The spins lie 7.6 Å or more apart and hardly couple, so they would be paramagnetic at all but the lowest temperatures."]}, "run_times": {"this_property": ["HSE06 single point with band energies (18 atoms, 12 k-points, bands at 3 k-points, spin-polarised): 7.6 min on 16 vCPUs (Intel Xeon).", "HSE06 single point with band energies (18 atoms, 12 k-points, bands at 3 k-points, spin-polarised): 6.0 min on 32 vCPUs (AMD EPYC).", "PBEsol+U single point, 7 runs (18 atoms, 4 k-points, spin-polarised): 21 s to 4.3 min each on 4 vCPUs (Intel Xeon), summing to 18 min.", "PBEsol+U search for the lowest filling of the orbitals (18 atoms, 4 k-points, spin-polarised, light settings): 3.9 min on 4 vCPUs (Intel Xeon).", "r²SCAN+U single point with independent-particle optics, 2 runs (18 atoms, 75 k-points, spin-polarised): 62 s (1 k-point for the optics, 81 empty bands) and 22 min (156 empty bands, k·p interpolation between the k-points) on 16 vCPUs (Intel Xeon).", "Together these used 13 vCPU-hours."]}}